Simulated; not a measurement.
{"formula": "Li8NpO6", "space_group": "R-3", "property": "magnetic ground state among collinear orders", "method": {"name": "r²SCAN", "program": "dft", "known_error": "On compounds of Ce, Yb and the actinides in our tests, it told rightly whether a magnet has a net moment or is an antiferromagnet in 29 of 41, and gave moments to 30 of 43 that have no magnetic order."}, "notes": ["The moments are spins alone, and a site's is that within a sphere whose radius is about 0.4 of its atom's shortest bond.", "The values with spin–orbit coupling rest on a further run, with no atom moved and the spins started along c. All the others leave it out. A small change in an actinide's spin doesn't show that the coupling matters little.", "A partly filled 5f shell has several states in r²SCAN, and a calculation can end in one that is up to 0.1 eV per atom above the lowest, with another gap and another ranking of the magnetic orders.", "The moments on neptunium are the spins alone, without the orbital moment, which opposes the spin and is usually as large or larger. The real moments on neptunium, and their order, may be quite different, or they may vanish.", "r²SCAN puts the filled 5f levels of neptunium too high and the empty ones too low, so the real gap may be much wider than r²SCAN's, as it was by 1.5 to 2 eV in our tests of three dioxides."], "caution": "Some of these results are doubtful; see the notes after them.", "values": {"magnetic_order": "ferromagnetic", "kind_of_order_is_decided_in_this_method": false, "net_moment_μB_per_formula_unit": 3.0, "magnetisation_T": 0.24, "site_moments_μB": {"Np": 2.6}, "with_spin_orbit": {"sizes_of_spin_moments_μB": {"Np": 2.47}, "net_spin_moment_μB_per_formula_unit": 2.87}, "without_it_on_the_same_k_points": {"sizes_of_spin_moments_μB": {"Np": 2.6}, "net_spin_moment_μB_per_formula_unit": 3.0}, "list_of_orders": [{"order": "spins opposed in 2/3 of the Np–Np pairs at 5.58 Å and 2/3 at 6.25 Å", "energy_meV_per_magnetic_atom": -567}, {"order": "spins opposed in 2/3 of the Np–Np pairs at 5.58 Å and 1/3 at 6.25 Å", "energy_meV_per_magnetic_atom": -567}, {"order": "spins opposed in none of the Np–Np pairs at 5.58 Å and all at 6.25 Å", "energy_meV_per_magnetic_atom": -280}, {"order": "parallel spins", "energy_meV_per_magnetic_atom": 0}]}, "structure": {"cell": {"a": 5.585, "c": 16.048}, "sites": [["Li", "6c", 0, 0, 0.3575], ["Li", "18f", 0.0233, 0.3774, 0.8758], ["Np", "3a", 0, 0, 0], ["O", "18f", 0.0063, 0.3566, 0.7524]], "relaxed_in": "r²SCAN", "starting_structure": "a calculated one from the Open Quantum Materials Database"}, "ground_state": {"method": "r²SCAN", "program": "dft", "energy_above_hull_meV_per_atom": 10}, "notes_on_the_results": {"notes": ["By their coarse meshes of k-points, the list's energies can be several meV off.", "The magnetic order is undecided, since the lowest states are too close to rank with confidence. One of them has opposed spins and no net moment, and the values are for another.", "This is the lowest state found from seven collinear starts. The list's distances and energies, per Np, are from rougher runs with fewer k-points, on the structure relaxed from parallel spins. With the two compared states relaxed and with the full k-points, the best other state lies 0.2 meV per Np higher. The list leaves out the state without moments, which lies at +1498. In the list, the states at −280 and 0 are metals.", "The list's differences are far larger than the final runs', so its states probably have other fillings of the orbitals, and those differences aren't couplings of the spins."]}}